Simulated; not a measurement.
{"formula": "MnTeO4", "space_group": "P2_1/c", "property": "altermagnetism and spin splitting", "method": {"name": "r²SCAN+U (U = 1.7 eV on Mn)", "program": "dft", "known_error": "Its classing of a given order agreed with a second analysis for all 137 antiferromagnets in our tests, so it is as sure as the calculated order and structure."}, "notes": ["In the calculated order, spins are opposed in all of the Mn–Mn pairs at 3.67 Å and in none at 4.77 Å. The real crystal's pattern can be another.", "The values leave out spin–orbit coupling.", "The remaining notes are on the crystal's structure and ground state.", "In our tests on oxides of divalent Mn or Ni, the gap in r²SCAN with a U was mostly too narrow, by up to 1.8 eV.", "r²SCAN+U can choose the wrong magnetic order, or give one to a crystal that really has none."], "caution": "The crystal's structure or ground state is in some doubt; see the notes after the results.", "values": {"is_altermagnet": false, "largest_spin_moment_within_a_sphere_μB": 4.21, "best_other_order_less_best_altermagnet_meV_per_magnetic_atom": -3.3}, "structure": {"cell": {"a": 5.724, "b": 4.765, "c": 5.584, "beta": 110.88}, "sites": [["Mn", "2a", 0, 0, 0], ["Te", "2d", 0.5, 0, 0.5], ["O", "4e", 0.1863, 0.1706, 0.3762], ["O", "4e", 0.3619, 0.7283, 0.6836]], "relaxed_in": "r²SCAN+U (U = 1.7 eV on Mn)", "starting_structure": "a calculated one from the Alexandria database"}, "ground_state": {"method": "r²SCAN+U", "program": "dft", "energy_above_hull_meV_per_atom": 26, "magnetic_order": "antiferromagnetic"}, "notes_on_the_results": {"notes": ["It isn't an altermagnet, since a translation takes one spin's atoms to the other's, which makes the two spins' bands the same at every k-point. Of the orders that were searched, the best altermagnet lies 3.3 meV per Mn higher. That compares the best order of each sort on the structure and k-points of the search's rougher runs, and so leaves out what each gains by relaxing.", "The remaining notes are on the crystal's structure and ground state.", "Learned potentials relaxed some other structures of this formula and put them higher, and DFT didn't calculate them, so one may still be lower."]}}